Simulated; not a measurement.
{"material": "amorphous La₀.₇Ta₀.₃O₁.₈ on GaN", "family": "amorphous insulators on GaN and silicon carbide", "design": {"channel": "GaN", "host": "La", "guest": "Ta", "share": 0.3, "nitrogen": 0}, "what": "one periodic stack of amorphous La₀.₇Ta₀.₃O₁.₈ and GaN(0001), with two interfaces", "formula": "Ga120La25Ta11H18N120O74", "method": "Quenched from the melt with the learned potential PET-MAD, and partly relaxed in r²SCAN with the channel's inner planes held. The barriers use this stack's line-up, HSE06 edges for the channel, and dielectric-dependent PBE0 edges for the vibrating glass. The channel is two mirrored halves, whose backs are capped with hydrogen and face each other across a gap.", "check_against_measurements": {"summary": "Barriers for holes were compared with 18 photoemission values from three groups, mostly of simple oxides on GaN. A change of insulator within one group's values was 0.63 eV off, against 1.03 eV for predicting no change, but among the metal oxides alone it was hardly better than predicting no change. Barriers for electrons failed the same check (1.6 eV off, no better than no change), and oxynitrides, the interface's own dipole and the other properties are unchecked.", "properties": {"barrier for holes": {"bar": "missed, with an error in a change of 0.63 eV, where 0.5 was allowed and predicting no change gives 1.03", "least_change_taken_as_resolved": "0.65 eV"}}, "failed": {"barrier for electrons": "an error in a change of 1.63 eV, against a bar of 0.50 and 1.60 for predicting no change"}}, "known_limit": "Against 12 measured cases on GaN and SiC, ten of this method's conduction edges were within about 0.8 eV, as often high as low. MgO's was about 3 eV too low, and that of an oxide of Al and Ti 1.5 eV too high. So a change in the barrier for electrons between insulators was no better than predicting none.", "caveats": ["By our own rule, a cell is partly crystallised if its cations' strongest Bragg peak is over half a perfect crystal's. Glassy ones have 0.15 to 0.4 of it, and some lie between.", "The hybrid's gaps of these glasses can miss those of real films by about 2 eV either way. Silica's is 9.9 eV against a measured 8.9 (Afanas'ev and Stesmans, 2000), and MgO's barriers on GaN are 2.3 eV for holes and 0.1 for electrons, against a measured 1.2 and 2.8 (Supardan and colleagues, 2019)."], "against_photoemission": "This very pair wasn't compared. In the check's La₂O₃ on GaN, the barrier for holes is 0.97 eV below one group's measured value. This design may miss by another amount.", "quench_ps": 13.8, "partly_crystallised": false, "strongest_bragg_peak_of_the_cations": 0.238, "barriers_ev": {"electrons": 1.848, "holes": 0.668}, "r2scan_gap_at_one_k_point_ev": 2.105, "largest_force_left_ev_angstrom": 0.058, "structure_from_learned_potential": {"lattice_angstrom": [[9.567, 5.524, 0.0], [-9.567, 5.524, 0.0], [0.0, 0.0, 47.941]], "sites_fractional": [["Ga", 0.004, 0.5112, 0.5831], ["Ga", 0.1819, 0.8362, 0.5857], ["Ga", 0.0059, 0.0012, 0.5884], ["Ga", 0.1559, 0.3319, 0.5863], ["Ga", 0.3325, 0.6638, 0.5777], ["Ga", 0.3354, 0.169, 0.588], ["Ga", 0.5, 0.4966, 0.585], ["Ga", 0.6709, 0.8325, 0.5883], ["Ga", 0.4988, 0.0012, 0.5776], ["Ga", 0.6808, 0.3367, 0.587], ["Ga", 0.8368, 0.6683, 0.5866], ["Ga", 0.832, 0.1578, 0.5816], ["N", 0.1712, 0.6696, 0.5694], ["N", 0.3361, 0.0062, 0.5707], ["N", 0.1675, 0.1704, 0.5731], ["N", 0.3294, 0.4953, 0.5717], ["N", 0.5025, 0.8333, 0.5729], ["N", 0.508, 0.3318, 0.5735], ["N", 0.667, 0.667, 0.5728], ["N", 0.8354, 0.9919, 0.5718], ["N", 0.6672, 0.1647, 0.5709], ["N", 0.8358, 0.5051, 0.571], ["N", 0.0097, 0.8352, 0.5737], ["N", 0.9944, 0.3354, 0.571], ["Ga", 0.1653, 0.6672, 0.5293], ["Ga", 0.3312, 0.0011, 0.5301], ["Ga", 0.1661, 0.1664, 0.5322], ["Ga", 0.3325, 0.4967, 0.5303], ["Ga", 0.5025, 0.8334, 0.5298], ["Ga", 0.5011, 0.3321, 0.5322], ["Ga", 0.6674, 0.6668, 0.5319], ["Ga", 0.8344, 0.9976, 0.5312], ["Ga", 0.6684, 0.1691, 0.5298], ["Ga", 0.8329, 0.501, 0.5309], ["Ga", 0.0008, 0.8338, 0.5323], ["Ga", 0.0003, 0.3342, 0.5306], ["N", 0.0, 0.5, 0.5177], ["N", 0.1667, 0.8333, 0.5177], ["N", 0.0, 0.0, 0.5177], ["N", 0.1667, 0.3333, 0.5177], ["N", 0.3333, 0.6667, 0.5177], ["N", 0.3333, 0.1667, 0.5177], ["N", 0.5, 0.5, 0.5177], ["N", 0.6667, 0.8333, 0.5177], ["N", 0.5, 0.0, 0.5177], ["N", 0.6667, 0.3333, 0.5177], ["N", 0.8333, 0.6667, 0.5177], ["N", 0.8333, 0.1667, 0.5177], ["Ga", 0.0, 0.5, 0.4769], ["Ga", 0.1667, 0.8333, 0.4769], ["Ga", 0.0, 0.0, 0.4769], ["Ga", 0.1667, 0.3333, 0.4769], ["Ga", 0.3333, 0.6667, 0.4769], ["Ga", 0.3333, 0.1667, 0.4769], ["Ga", 0.5, 0.5, 0.4769], ["Ga", 0.6667, 0.8333, 0.4769], ["Ga", 0.5, 0.0, 0.4769], ["Ga", 0.6667, 0.3333, 0.4769], ["Ga", 0.8333, 0.6667, 0.4769], ["Ga", 0.8333, 0.1667, 0.4769], ["N", 0.1667, 0.6667, 0.4635], ["N", 0.3333, 1.0, 0.4635], ["N", 0.1667, 0.1667, 0.4635], ["N", 0.3333, 0.5, 0.4635], ["N", 0.5, 0.8333, 0.4635], ["N", 0.5, 0.3333, 0.4635], ["N", 0.6667, 0.6667, 0.4635], ["N", 0.8333, 1.0, 0.4635], ["N", 0.6667, 0.1667, 0.4635], ["N", 0.8333, 0.5, 0.4635], ["N", 0.0, 0.8333, 0.4635], ["N", 1.0, 0.3333, 0.4635], ["Ga", 0.1667, 0.6667, 0.4227], ["Ga", 0.3333, 1.0, 0.4227], ["Ga", 0.1667, 0.1667, 0.4227], ["Ga", 0.3333, 0.5, 0.4227], ["Ga", 0.5, 0.8333, 0.4227], ["Ga", 0.5, 0.3333, 0.4227], ["Ga", 0.6667, 0.6667, 0.4227], ["Ga", 0.8333, 1.0, 0.4227], ["Ga", 0.6667, 0.1667, 0.4227], ["Ga", 0.8333, 0.5, 0.4227], ["Ga", 0.0, 0.8333, 0.4227], ["Ga", 1.0, 0.3333, 0.4227], ["N", 0.0, 0.5, 0.4094], ["N", 0.1667, 0.8333, 0.4094], ["N", 0.0, 0.0, 0.4094], ["N", 0.1667, 0.3333, 0.4094], ["N", 0.3333, 0.6667, 0.4094], ["N", 0.3333, 0.1667, 0.4094], ["N", 0.5, 0.5, 0.4094], ["N", 0.6667, 0.8333, 0.4094], ["N", 0.5, 0.0, 0.4094], ["N", 0.6667, 0.3333, 0.4094], ["N", 0.8333, 0.6667, 0.4094], ["N", 0.8333, 0.1667, 0.4094], ["Ga", 0.0, 0.5, 0.3686], ["Ga", 0.1667, 0.8333, 0.3686], ["Ga", 0.0, 0.0, 0.3686], ["Ga", 0.1667, 0.3333, 0.3686], ["Ga", 0.3333, 0.6667, 0.3686], ["Ga", 0.3333, 0.1667, 0.3686], ["Ga", 0.5, 0.5, 0.3686], ["Ga", 0.6667, 0.8333, 0.3686], ["Ga", 0.5, 0.0, 0.3686], ["Ga", 0.6667, 0.3333, 0.3686], ["Ga", 0.8333, 0.6667, 0.3686], ["Ga", 0.8333, 0.1667, 0.3686], ["N", 0.1667, 0.6667, 0.3552], ["N", 0.3333, 1.0, 0.3552], ["N", 0.1667, 0.1667, 0.3552], ["N", 0.3333, 0.5, 0.3552], ["N", 0.5, 0.8333, 0.3552], ["N", 0.5, 0.3333, 0.3552], ["N", 0.6667, 0.6667, 0.3552], ["N", 0.8333, 1.0, 0.3552], ["N", 0.6667, 0.1667, 0.3552], ["N", 0.8333, 0.5, 0.3552], ["N", 0.0, 0.8333, 0.3552], ["N", 1.0, 0.3333, 0.3552], ["H", 0.3333, 1.0, 0.3339], ["H", 0.1667, 0.1667, 0.3339], ["H", 0.3333, 0.5, 0.3339], ["H", 0.5, 0.8333, 0.3339], ["H", 0.6667, 0.6667, 0.3339], ["H", 0.6667, 0.1667, 0.3339], ["H", 0.8333, 0.5, 0.3339], ["H", 0.0, 0.8333, 0.3339], ["H", 1.0, 0.3333, 0.3339], ["Ga", 0.0084, 0.5077, 0.0], ["Ga", 0.1632, 0.8361, 0.0008], ["Ga", 0.998, 0.0046, 0.9975], ["Ga", 0.1662, 0.3357, 0.0093], ["Ga", 0.3412, 0.6685, 0.9995], ["Ga", 0.3393, 0.1639, 0.0017], ["Ga", 0.4932, 0.4921, 0.9982], ["Ga", 0.6695, 0.8378, 0.0002], ["Ga", 0.4978, 0.9967, 0.0011], ["Ga", 0.667, 0.3344, 0.0019], ["Ga", 0.8268, 0.6654, 0.9964], ["Ga", 0.8335, 0.1736, 1.0], ["N", 0.1744, 0.6727, 0.0133], ["N", 0.3324, 0.9974, 0.0146], ["N", 0.1701, 0.168, 0.0126], ["N", 0.3345, 0.5013, 0.0144], ["N", 0.5026, 0.8349, 0.0138], ["N", 0.5008, 0.3338, 0.0141], ["N", 0.6602, 0.6629, 0.0119], ["N", 0.8361, 0.007, 0.0131], ["N", 0.6638, 0.1661, 0.0138], ["N", 0.836, 0.5027, 0.012], ["N", 0.993, 0.8348, 0.0121], ["N", 0.0004, 0.3378, 0.0145], ["Ga", 0.1684, 0.6678, 0.054], ["Ga", 0.3333, 0.9989, 0.0549], ["Ga", 0.1665, 0.1638, 0.0549], ["Ga", 0.3365, 0.503, 0.0553], ["Ga", 0.5007, 0.8337, 0.0543], ["Ga", 0.5004, 0.3342, 0.0546], ["Ga", 0.6664, 0.6661, 0.0531], ["Ga", 0.8339, 0.0007, 0.0538], ["Ga", 0.666, 0.1662, 0.0545], ["Ga", 0.834, 0.5016, 0.0535], ["Ga", 0.9981, 0.8329, 0.0533], ["Ga", 0.9976, 0.3339, 0.0555], ["N", 0.0, 0.5, 0.0675], ["N", 0.1667, 0.8333, 0.0675], ["N", 0.0, 0.0, 0.0675], ["N", 0.1667, 0.3333, 0.0675], ["N", 0.3333, 0.6667, 0.0675], ["N", 0.3333, 0.1667, 0.0675], ["N", 0.5, 0.5, 0.0675], ["N", 0.6667, 0.8333, 0.0675], ["N", 0.5, 0.0, 0.0675], ["N", 0.6667, 0.3333, 0.0675], ["N", 0.8333, 0.6667, 0.0675], ["N", 0.8333, 0.1667, 0.0675], ["Ga", 0.0, 0.5, 0.1083], ["Ga", 0.1667, 0.8333, 0.1083], ["Ga", 0.0, 0.0, 0.1083], ["Ga", 0.1667, 0.3333, 0.1083], ["Ga", 0.3333, 0.6667, 0.1083], ["Ga", 0.3333, 0.1667, 0.1083], ["Ga", 0.5, 0.5, 0.1083], ["Ga", 0.6667, 0.8333, 0.1083], ["Ga", 0.5, 0.0, 0.1083], ["Ga", 0.6667, 0.3333, 0.1083], ["Ga", 0.8333, 0.6667, 0.1083], ["Ga", 0.8333, 0.1667, 0.1083], ["N", 0.1667, 0.6667, 0.1217], ["N", 0.3333, 1.0, 0.1217], ["N", 0.1667, 0.1667, 0.1217], ["N", 0.3333, 0.5, 0.1217], ["N", 0.5, 0.8333, 0.1217], ["N", 0.5, 0.3333, 0.1217], ["N", 0.6667, 0.6667, 0.1217], ["N", 0.8333, 1.0, 0.1217], ["N", 0.6667, 0.1667, 0.1217], ["N", 0.8333, 0.5, 0.1217], ["N", 0.0, 0.8333, 0.1217], ["N", 1.0, 0.3333, 0.1217], ["Ga", 0.1667, 0.6667, 0.1625], ["Ga", 0.3333, 1.0, 0.1625], ["Ga", 0.1667, 0.1667, 0.1625], ["Ga", 0.3333, 0.5, 0.1625], ["Ga", 0.5, 0.8333, 0.1625], ["Ga", 0.5, 0.3333, 0.1625], ["Ga", 0.6667, 0.6667, 0.1625], ["Ga", 0.8333, 1.0, 0.1625], ["Ga", 0.6667, 0.1667, 0.1625], ["Ga", 0.8333, 0.5, 0.1625], ["Ga", 0.0, 0.8333, 0.1625], ["Ga", 1.0, 0.3333, 0.1625], ["N", 0.0, 0.5, 0.1759], ["N", 0.1667, 0.8333, 0.1759], ["N", 0.0, 0.0, 0.1759], ["N", 0.1667, 0.3333, 0.1759], ["N", 0.3333, 0.6667, 0.1759], ["N", 0.3333, 0.1667, 0.1759], ["N", 0.5, 0.5, 0.1759], ["N", 0.6667, 0.8333, 0.1759], ["N", 0.5, 0.0, 0.1759], ["N", 0.6667, 0.3333, 0.1759], ["N", 0.8333, 0.6667, 0.1759], ["N", 0.8333, 0.1667, 0.1759], ["Ga", 0.0, 0.5, 0.2167], ["Ga", 0.1667, 0.8333, 0.2167], ["Ga", 0.0, 0.0, 0.2167], ["Ga", 0.1667, 0.3333, 0.2167], ["Ga", 0.3333, 0.6667, 0.2167], ["Ga", 0.3333, 0.1667, 0.2167], ["Ga", 0.5, 0.5, 0.2167], ["Ga", 0.6667, 0.8333, 0.2167], ["Ga", 0.5, 0.0, 0.2167], ["Ga", 0.6667, 0.3333, 0.2167], ["Ga", 0.8333, 0.6667, 0.2167], ["Ga", 0.8333, 0.1667, 0.2167], ["N", 0.1667, 0.6667, 0.23], ["N", 0.3333, 1.0, 0.23], ["N", 0.1667, 0.1667, 0.23], ["N", 0.3333, 0.5, 0.23], ["N", 0.5, 0.8333, 0.23], ["N", 0.5, 0.3333, 0.23], ["N", 0.6667, 0.6667, 0.23], ["N", 0.8333, 1.0, 0.23], ["N", 0.6667, 0.1667, 0.23], ["N", 0.8333, 0.5, 0.23], ["N", 0.0, 0.8333, 0.23], ["N", 1.0, 0.3333, 0.23], ["H", 0.3333, 1.0, 0.2513], ["H", 0.1667, 0.1667, 0.2513], ["H", 0.3333, 0.5, 0.2513], ["H", 0.5, 0.8333, 0.2513], ["H", 0.6667, 0.6667, 0.2513], ["H", 0.6667, 0.1667, 0.2513], ["H", 0.8333, 0.5, 0.2513], ["H", 0.0, 0.8333, 0.2513], ["H", 1.0, 0.3333, 0.2513], ["La", 0.9187, 0.5309, 0.7514], ["O", 0.1133, 0.3349, 0.624], ["O", 0.038, 0.0119, 0.7971], ["O", 0.4353, 0.6452, 0.6726], ["O", 0.4563, 0.0695, 0.8633], ["La", 0.8771, 0.8165, 0.7254], ["La", 0.3991, 0.1053, 0.816], ["O", 0.2526, 0.8919, 0.8987], ["O", 0.6815, 0.8558, 0.9622], ["O", 0.1473, 0.5096, 0.7393], ["O", 0.7809, 0.6299, 0.7629], ["O", 0.858, 0.8145, 0.6765], ["Ta", 0.7236, 0.8521, 0.874], ["O", 0.3417, 0.185, 0.7754], ["O", 0.7379, 0.3916, 0.7167], ["O", 0.4323, 0.8345, 0.7201], ["Ta", 0.5519, 0.3337, 0.7099], ["O", 0.2366, 0.1082, 0.8514], ["O", 0.5252, 0.4031, 0.6762], ["O", 0.0218, 0.7266, 0.7232], ["O", 0.1079, 0.5283, 0.7986], ["O", 0.2067, 0.3552, 0.6916], ["O", 0.8409, 0.1489, 0.6197], ["O", 0.6452, 0.3201, 0.9619], ["O", 0.6715, 0.0335, 0.757], ["La", 0.0568, 0.8241, 0.6479], ["O", 0.8339, 0.0716, 0.8802], ["O", 0.4703, 0.4889, 0.6222], ["O", 0.4312, 0.2083, 0.9104], ["O", 0.8055, 0.8475, 0.9099], ["O", 0.7194, 0.3355, 0.7808], ["La", 0.792, 0.0454, 0.932], ["Ta", 0.1762, 0.4222, 0.8909], ["La", 0.646, 0.631, 0.6521], ["O", 0.8573, 0.1926, 0.8173], ["La", 0.8794, 0.763, 0.8083], ["O", 0.9918, 0.6305, 0.9103], ["Ta", 0.1716, 0.433, 0.7747], ["O", 0.0425, 0.7175, 0.7849], ["O", 0.3481, 0.7165, 0.8247], ["La", 0.6145, 0.4532, 0.8638], ["O", 0.6564, 0.8326, 0.6267], ["La", 0.2376, 0.2468, 0.941], ["O", 0.8233, 0.5968, 0.8425], ["O", 0.571, 0.8524, 0.902], ["La", 0.7122, 0.161, 0.8592], ["O", 0.8427, 0.029, 0.7126], ["O", 0.8051, 0.6583, 0.9582], ["La", 0.4026, 0.8259, 0.66], ["La", 0.3743, 0.5567, 0.7161], ["La", 0.9905, 0.5772, 0.8649], ["O", 0.2323, 0.6122, 0.892], ["La", 0.2272, 0.7187, 0.9385], ["O", 0.6166, 0.8977, 0.8466], ["La", 0.2957, 0.3155, 0.65], ["O", 0.3229, 0.3907, 0.8961], ["O", 0.0018, 0.9888, 0.6268], ["O", 0.9336, 0.2931, 0.7636], ["O", 0.3729, 0.6668, 0.9616], ["La", 0.8349, 0.0035, 0.6565], ["O", 0.522, 0.3443, 0.8243], ["La", 0.0032, 0.2786, 0.7139], ["Ta", 0.7591, 0.1937, 0.7845], ["La", 0.543, 0.8249, 0.7978], ["O", 0.3178, 0.1553, 0.6252], ["La", 0.8599, 0.4105, 0.9335], ["O", 0.4893, 0.9994, 0.9614], ["O", 0.3547, 0.1521, 0.9632], ["O", 0.8402, 0.2182, 0.9633], ["O", 0.6309, 0.7681, 0.7274], ["O", 0.9142, 0.2981, 0.6705], ["Ta", 0.9277, 0.3406, 0.6335], ["O", 0.611, 0.6535, 0.8761], ["O", 0.4374, 0.1432, 0.7128], ["O", 0.6253, 0.9706, 0.6814], ["O", 0.0142, 0.0433, 0.9595], ["O", 0.1587, 0.2846, 0.799], ["O", 0.4443, 0.4522, 0.961], ["O", 0.1038, 0.0094, 0.7404], ["Ta", 0.1987, 0.7334, 0.8046], ["O", 0.0331, 0.5305, 0.6215], ["Ta", 0.6345, 0.934, 0.7202], ["O", 0.1641, 0.8004, 0.8375], ["La", 0.9878, 0.8365, 0.9318], ["O", 0.7855, 0.3843, 0.8786], ["O", 0.7589, 0.3342, 0.6211], ["La", 0.5707, 0.6644, 0.9355], ["O", 0.1551, 0.8441, 0.9629], ["O", 0.0409, 0.5303, 0.9624], ["O", 0.8379, 0.6663, 0.6246], ["O", 0.6535, 0.1653, 0.9171], ["La", 0.0262, 0.1349, 0.839], ["La", 0.5583, 0.4761, 0.7818], ["O", 0.5933, 0.0791, 0.8089], ["Ta", 0.1604, 0.1397, 0.7696], ["O", 0.8719, 0.8915, 0.8485], ["La", 0.4023, 0.8257, 0.8694], ["O", 0.2353, 0.8535, 0.6802], ["O", 0.6412, 0.6933, 0.8034], ["O", 0.1706, 0.2883, 0.7472], ["O", 0.3648, 0.5489, 0.7734], ["O", 0.0709, 0.3593, 0.859], ["O", 0.4947, 0.4293, 0.734], ["La", 0.2584, 0.9048, 0.7268], ["O", 0.2425, 0.8311, 0.6212], ["Ta", 0.293, 0.0682, 0.8858], ["Ta", 0.5191, 0.16, 0.9424], ["O", 0.3324, 0.8761, 0.7825], ["O", 0.0603, 0.3305, 0.9204], ["O", 0.1466, 0.0693, 0.9062]]}, "structure_after_r2scan": {"lattice_angstrom": [[9.567, 5.524, 0.0], [-9.567, 5.524, 0.0], [0.0, 0.0, 47.941]], "sites_fractional": [["Ga", 0.002, 0.51, 0.5837], ["Ga", 0.1787, 0.8349, 0.5866], ["Ga", 0.0046, 0.9988, 0.5895], ["Ga", 0.1539, 0.3307, 0.5863], ["Ga", 0.3305, 0.6631, 0.5789], ["Ga", 0.3343, 0.1681, 0.588], ["Ga", 0.497, 0.4946, 0.5851], ["Ga", 0.6684, 0.8301, 0.5883], ["Ga", 0.4967, 0.9999, 0.5785], ["Ga", 0.6784, 0.3351, 0.5871], ["Ga", 0.8326, 0.6653, 0.5869], ["Ga", 0.83, 0.1556, 0.5819], ["N", 0.1691, 0.6685, 0.5698], ["N", 0.3336, 0.0036, 0.5709], ["N", 0.1652, 0.1687, 0.5733], ["N", 0.327, 0.4947, 0.5716], ["N", 0.5007, 0.8321, 0.5726], ["N", 0.5068, 0.331, 0.5732], ["N", 0.664, 0.6649, 0.5726], ["N", 0.8344, 0.9903, 0.572], ["N", 0.6655, 0.1629, 0.571], ["N", 0.8341, 0.5033, 0.5711], ["N", 0.0066, 0.8329, 0.574], ["N", 0.9921, 0.3339, 0.5711], ["Ga", 0.1652, 0.6671, 0.5298], ["Ga", 0.3311, 0.0009, 0.5305], ["Ga", 0.1656, 0.1661, 0.5325], ["Ga", 0.3322, 0.497, 0.5306], ["Ga", 0.5022, 0.8332, 0.5302], ["Ga", 0.5011, 0.3322, 0.5323], ["Ga", 0.6671, 0.6665, 0.532], ["Ga", 0.8345, 0.9973, 0.5316], ["Ga", 0.668, 0.1687, 0.5302], ["Ga", 0.8328, 0.5009, 0.5312], ["Ga", 0.0005, 0.8336, 0.5328], ["Ga", 0.9999, 0.3342, 0.5309], ["N", 0.0, 0.5, 0.5177], ["N", 0.1667, 0.8333, 0.5177], ["N", 0.0, 0.0, 0.5177], ["N", 0.1667, 0.3333, 0.5177], ["N", 0.3333, 0.6667, 0.5177], ["N", 0.3333, 0.1667, 0.5177], ["N", 0.5, 0.5, 0.5177], ["N", 0.6667, 0.8333, 0.5177], ["N", 0.5, 0.0, 0.5177], ["N", 0.6667, 0.3333, 0.5177], ["N", 0.8333, 0.6667, 0.5177], ["N", 0.8333, 0.1667, 0.5177], ["Ga", 0.0, 0.5, 0.4769], ["Ga", 0.1667, 0.8333, 0.4769], ["Ga", 0.0, 0.0, 0.4769], ["Ga", 0.1667, 0.3333, 0.4769], ["Ga", 0.3333, 0.6667, 0.4769], ["Ga", 0.3333, 0.1667, 0.4769], ["Ga", 0.5, 0.5, 0.4769], ["Ga", 0.6667, 0.8333, 0.4769], ["Ga", 0.5, 0.0, 0.4769], ["Ga", 0.6667, 0.3333, 0.4769], ["Ga", 0.8333, 0.6667, 0.4769], ["Ga", 0.8333, 0.1667, 0.4769], ["N", 0.1667, 0.6667, 0.4635], ["N", 0.3333, 1.0, 0.4635], ["N", 0.1667, 0.1667, 0.4635], ["N", 0.3333, 0.5, 0.4635], ["N", 0.5, 0.8333, 0.4635], ["N", 0.5, 0.3333, 0.4635], ["N", 0.6667, 0.6667, 0.4635], ["N", 0.8333, 1.0, 0.4635], ["N", 0.6667, 0.1667, 0.4635], ["N", 0.8333, 0.5, 0.4635], ["N", 0.0, 0.8333, 0.4635], ["N", 1.0, 0.3333, 0.4635], ["Ga", 0.1667, 0.6667, 0.4227], ["Ga", 0.3333, 1.0, 0.4227], ["Ga", 0.1667, 0.1667, 0.4227], ["Ga", 0.3333, 0.5, 0.4227], ["Ga", 0.5, 0.8333, 0.4227], ["Ga", 0.5, 0.3333, 0.4227], ["Ga", 0.6667, 0.6667, 0.4227], ["Ga", 0.8333, 1.0, 0.4227], ["Ga", 0.6667, 0.1667, 0.4227], ["Ga", 0.8333, 0.5, 0.4227], ["Ga", 0.0, 0.8333, 0.4227], ["Ga", 1.0, 0.3333, 0.4227], ["N", 0.0, 0.5, 0.4094], ["N", 0.1667, 0.8333, 0.4094], ["N", 0.0, 0.0, 0.4094], ["N", 0.1667, 0.3333, 0.4094], ["N", 0.3333, 0.6667, 0.4094], ["N", 0.3333, 0.1667, 0.4094], ["N", 0.5, 0.5, 0.4094], ["N", 0.6667, 0.8333, 0.4094], ["N", 0.5, 0.0, 0.4094], ["N", 0.6667, 0.3333, 0.4094], ["N", 0.8333, 0.6667, 0.4094], ["N", 0.8333, 0.1667, 0.4094], ["Ga", 0.0, 0.5, 0.3686], ["Ga", 0.1667, 0.8333, 0.3686], ["Ga", 0.0, 0.0, 0.3686], ["Ga", 0.1667, 0.3333, 0.3686], ["Ga", 0.3333, 0.6667, 0.3686], ["Ga", 0.3333, 0.1667, 0.3686], ["Ga", 0.5, 0.5, 0.3686], ["Ga", 0.6667, 0.8333, 0.3686], ["Ga", 0.5, 0.0, 0.3686], ["Ga", 0.6667, 0.3333, 0.3686], ["Ga", 0.8333, 0.6667, 0.3686], ["Ga", 0.8333, 0.1667, 0.3686], ["N", 0.1667, 0.6667, 0.3552], ["N", 0.3333, 1.0, 0.3552], ["N", 0.1667, 0.1667, 0.3552], ["N", 0.3333, 0.5, 0.3552], ["N", 0.5, 0.8333, 0.3552], ["N", 0.5, 0.3333, 0.3552], ["N", 0.6667, 0.6667, 0.3552], ["N", 0.8333, 1.0, 0.3552], ["N", 0.6667, 0.1667, 0.3552], ["N", 0.8333, 0.5, 0.3552], ["N", 0.0, 0.8333, 0.3552], ["N", 1.0, 0.3333, 0.3552], ["H", 0.3333, 1.0, 0.3339], ["H", 0.1667, 0.1667, 0.3339], ["H", 0.3333, 0.5, 0.3339], ["H", 0.5, 0.8333, 0.3339], ["H", 0.6667, 0.6667, 0.3339], ["H", 0.6667, 0.1667, 0.3339], ["H", 0.8333, 0.5, 0.3339], ["H", 0.0, 0.8333, 0.3339], ["H", 1.0, 0.3333, 0.3339], ["Ga", 0.0078, 0.5062, 0.9997], ["Ga", 0.1634, 0.8351, 0.0002], ["Ga", 0.9981, 0.0032, 0.9971], ["Ga", 0.1663, 0.3355, 0.0086], ["Ga", 0.3407, 0.6677, 0.9994], ["Ga", 0.3398, 0.1639, 0.0017], ["Ga", 0.4926, 0.4912, 0.9978], ["Ga", 0.6687, 0.8366, 0.9998], ["Ga", 0.4971, 0.9956, 0.0009], ["Ga", 0.6669, 0.3334, 0.001], ["Ga", 0.8263, 0.6648, 0.9963], ["Ga", 0.8332, 0.1713, 0.9999], ["N", 0.1736, 0.6716, 0.0133], ["N", 0.3319, 0.9964, 0.0146], ["N", 0.1701, 0.1675, 0.0126], ["N", 0.3345, 0.5006, 0.0145], ["N", 0.5025, 0.8345, 0.0139], ["N", 0.502, 0.3339, 0.014], ["N", 0.6598, 0.6623, 0.012], ["N", 0.8362, 0.0053, 0.0131], ["N", 0.6635, 0.1654, 0.0137], ["N", 0.8356, 0.5017, 0.0119], ["N", 0.9936, 0.8339, 0.0121], ["N", 0.0002, 0.3367, 0.0146], ["Ga", 0.1683, 0.6679, 0.0537], ["Ga", 0.3331, 0.9985, 0.0546], ["Ga", 0.1665, 0.164, 0.0546], ["Ga", 0.3363, 0.5028, 0.055], ["Ga", 0.5007, 0.8337, 0.0541], ["Ga", 0.5008, 0.3344, 0.0543], ["Ga", 0.6661, 0.666, 0.0529], ["Ga", 0.8338, 0.0004, 0.0535], ["Ga", 0.6658, 0.1662, 0.0541], ["Ga", 0.8337, 0.5013, 0.0532], ["Ga", 0.9981, 0.8328, 0.0529], ["Ga", 0.9977, 0.3339, 0.0552], ["N", 0.0, 0.5, 0.0675], ["N", 0.1667, 0.8333, 0.0675], ["N", 0.0, 0.0, 0.0675], ["N", 0.1667, 0.3333, 0.0675], ["N", 0.3333, 0.6667, 0.0675], ["N", 0.3333, 0.1667, 0.0675], ["N", 0.5, 0.5, 0.0675], ["N", 0.6667, 0.8333, 0.0675], ["N", 0.5, 0.0, 0.0675], ["N", 0.6667, 0.3333, 0.0675], ["N", 0.8333, 0.6667, 0.0675], ["N", 0.8333, 0.1667, 0.0675], ["Ga", 0.0, 0.5, 0.1083], ["Ga", 0.1667, 0.8333, 0.1083], ["Ga", 0.0, 0.0, 0.1083], ["Ga", 0.1667, 0.3333, 0.1083], ["Ga", 0.3333, 0.6667, 0.1083], ["Ga", 0.3333, 0.1667, 0.1083], ["Ga", 0.5, 0.5, 0.1083], ["Ga", 0.6667, 0.8333, 0.1083], ["Ga", 0.5, 0.0, 0.1083], ["Ga", 0.6667, 0.3333, 0.1083], ["Ga", 0.8333, 0.6667, 0.1083], ["Ga", 0.8333, 0.1667, 0.1083], ["N", 0.1667, 0.6667, 0.1217], ["N", 0.3333, 1.0, 0.1217], ["N", 0.1667, 0.1667, 0.1217], ["N", 0.3333, 0.5, 0.1217], ["N", 0.5, 0.8333, 0.1217], ["N", 0.5, 0.3333, 0.1217], ["N", 0.6667, 0.6667, 0.1217], ["N", 0.8333, 1.0, 0.1217], ["N", 0.6667, 0.1667, 0.1217], ["N", 0.8333, 0.5, 0.1217], ["N", 0.0, 0.8333, 0.1217], ["N", 1.0, 0.3333, 0.1217], ["Ga", 0.1667, 0.6667, 0.1625], ["Ga", 0.3333, 1.0, 0.1625], ["Ga", 0.1667, 0.1667, 0.1625], ["Ga", 0.3333, 0.5, 0.1625], ["Ga", 0.5, 0.8333, 0.1625], ["Ga", 0.5, 0.3333, 0.1625], ["Ga", 0.6667, 0.6667, 0.1625], ["Ga", 0.8333, 1.0, 0.1625], ["Ga", 0.6667, 0.1667, 0.1625], ["Ga", 0.8333, 0.5, 0.1625], ["Ga", 0.0, 0.8333, 0.1625], ["Ga", 1.0, 0.3333, 0.1625], ["N", 0.0, 0.5, 0.1759], ["N", 0.1667, 0.8333, 0.1759], ["N", 0.0, 0.0, 0.1759], ["N", 0.1667, 0.3333, 0.1759], ["N", 0.3333, 0.6667, 0.1759], ["N", 0.3333, 0.1667, 0.1759], ["N", 0.5, 0.5, 0.1759], ["N", 0.6667, 0.8333, 0.1759], ["N", 0.5, 0.0, 0.1759], ["N", 0.6667, 0.3333, 0.1759], ["N", 0.8333, 0.6667, 0.1759], ["N", 0.8333, 0.1667, 0.1759], ["Ga", 0.0, 0.5, 0.2167], ["Ga", 0.1667, 0.8333, 0.2167], ["Ga", 0.0, 0.0, 0.2167], ["Ga", 0.1667, 0.3333, 0.2167], ["Ga", 0.3333, 0.6667, 0.2167], ["Ga", 0.3333, 0.1667, 0.2167], ["Ga", 0.5, 0.5, 0.2167], ["Ga", 0.6667, 0.8333, 0.2167], ["Ga", 0.5, 0.0, 0.2167], ["Ga", 0.6667, 0.3333, 0.2167], ["Ga", 0.8333, 0.6667, 0.2167], ["Ga", 0.8333, 0.1667, 0.2167], ["N", 0.1667, 0.6667, 0.23], ["N", 0.3333, 1.0, 0.23], ["N", 0.1667, 0.1667, 0.23], ["N", 0.3333, 0.5, 0.23], ["N", 0.5, 0.8333, 0.23], ["N", 0.5, 0.3333, 0.23], ["N", 0.6667, 0.6667, 0.23], ["N", 0.8333, 1.0, 0.23], ["N", 0.6667, 0.1667, 0.23], ["N", 0.8333, 0.5, 0.23], ["N", 0.0, 0.8333, 0.23], ["N", 1.0, 0.3333, 0.23], ["H", 0.3333, 1.0, 0.2513], ["H", 0.1667, 0.1667, 0.2513], ["H", 0.3333, 0.5, 0.2513], ["H", 0.5, 0.8333, 0.2513], ["H", 0.6667, 0.6667, 0.2513], ["H", 0.6667, 0.1667, 0.2513], ["H", 0.8333, 0.5, 0.2513], ["H", 0.0, 0.8333, 0.2513], ["H", 1.0, 0.3333, 0.2513], ["La", 0.9022, 0.5155, 0.7491], ["O", 0.1076, 0.3321, 0.6236], ["O", 0.0112, 0.9995, 0.7948], ["O", 0.4273, 0.6341, 0.6729], ["O", 0.4514, 0.0593, 0.8632], ["La", 0.8618, 0.8059, 0.7256], ["La", 0.3956, 0.0954, 0.8148], ["O", 0.2382, 0.8743, 0.8962], ["O", 0.68, 0.8537, 0.9622], ["O", 0.1371, 0.4998, 0.7388], ["O", 0.772, 0.6176, 0.7629], ["O", 0.8418, 0.8036, 0.6761], ["Ta", 0.7228, 0.8409, 0.8733], ["O", 0.3224, 0.1622, 0.7752], ["O", 0.7153, 0.3644, 0.7171], ["O", 0.4187, 0.8238, 0.7194], ["Ta", 0.5315, 0.3134, 0.7102], ["O", 0.2284, 0.0925, 0.8503], ["O", 0.5111, 0.3908, 0.6768], ["O", 0.9944, 0.7068, 0.7189], ["O", 0.0936, 0.5207, 0.7981], ["O", 0.1938, 0.3416, 0.6913], ["O", 0.836, 0.1446, 0.6199], ["O", 0.648, 0.3155, 0.9613], ["O", 0.6618, 0.0247, 0.7567], ["La", 0.0378, 0.8024, 0.65], ["O", 0.8299, 0.0572, 0.8792], ["O", 0.4602, 0.4826, 0.6219], ["O", 0.424, 0.1915, 0.9105], ["O", 0.8044, 0.8416, 0.9102], ["O", 0.7098, 0.3227, 0.7813], ["La", 0.7981, 0.0401, 0.9314], ["Ta", 0.1762, 0.4111, 0.8901], ["La", 0.6302, 0.6213, 0.653], ["O", 0.8524, 0.1851, 0.8174], ["La", 0.8787, 0.7511, 0.8068], ["O", 0.9853, 0.6202, 0.9097], ["Ta", 0.1574, 0.4217, 0.7748], ["O", 0.0502, 0.7228, 0.7772], ["O", 0.3337, 0.7137, 0.8248], ["La", 0.6115, 0.4411, 0.8632], ["O", 0.6496, 0.8265, 0.6264], ["La", 0.2393, 0.2375, 0.9395], ["O", 0.8168, 0.5776, 0.8403], ["O", 0.5645, 0.8383, 0.9019], ["La", 0.7087, 0.15, 0.8586], ["O", 0.8297, 0.0177, 0.712], ["O", 0.803, 0.6573, 0.9584], ["La", 0.3901, 0.8179, 0.6617], ["La", 0.3626, 0.5434, 0.7168], ["La", 0.9888, 0.5689, 0.8634], ["O", 0.2283, 0.6001, 0.8918], ["La", 0.2241, 0.7093, 0.9377], ["O", 0.6115, 0.8793, 0.8464], ["La", 0.2857, 0.3061, 0.6502], ["O", 0.3242, 0.381, 0.8959], ["O", 0.9993, 0.9828, 0.6277], ["O", 0.9267, 0.2832, 0.7636], ["O", 0.3703, 0.6644, 0.9618], ["La", 0.8236, 0.9944, 0.657], ["O", 0.5103, 0.3323, 0.8238], ["La", 0.9914, 0.2665, 0.714], ["Ta", 0.7514, 0.1826, 0.7846], ["La", 0.5316, 0.8121, 0.7976], ["O", 0.3207, 0.1558, 0.6248], ["La", 0.8605, 0.4001, 0.9322], ["O", 0.4852, 0.9933, 0.9616], ["O", 0.3597, 0.1523, 0.9638], ["O", 0.8423, 0.211, 0.9633], ["O", 0.6169, 0.7578, 0.7284], ["O", 0.9045, 0.2936, 0.6706], ["Ta", 0.922, 0.3359, 0.6337], ["O", 0.6158, 0.6413, 0.8784], ["O", 0.4124, 0.1242, 0.7131], ["O", 0.6142, 0.9615, 0.6812], ["O", 0.0152, 0.0386, 0.9593], ["O", 0.1499, 0.2743, 0.7984], ["O", 0.4428, 0.45, 0.961], ["O", 0.0886, 0.9977, 0.739], ["Ta", 0.1874, 0.7258, 0.8017], ["O", 0.026, 0.5275, 0.6221], ["Ta", 0.6207, 0.9237, 0.7204], ["O", 0.1297, 0.7856, 0.8325], ["La", 0.9856, 0.827, 0.9305], ["O", 0.7864, 0.374, 0.8782], ["O", 0.7531, 0.3293, 0.6212], ["La", 0.572, 0.6614, 0.9345], ["O", 0.1546, 0.8382, 0.9623], ["O", 0.0395, 0.5233, 0.9623], ["O", 0.8239, 0.6558, 0.6246], ["O", 0.6543, 0.1574, 0.9173], ["La", 0.0203, 0.1219, 0.8382], ["La", 0.5478, 0.4685, 0.7823], ["O", 0.5887, 0.0645, 0.8095], ["Ta", 0.1452, 0.1273, 0.7686], ["O", 0.8697, 0.8743, 0.8487], ["La", 0.3994, 0.8144, 0.8694], ["O", 0.2194, 0.8403, 0.6809], ["O", 0.6374, 0.6853, 0.8033], ["O", 0.1626, 0.2803, 0.7468], ["O", 0.3518, 0.5423, 0.7741], ["O", 0.0715, 0.3466, 0.8582], ["O", 0.4804, 0.4129, 0.7346], ["La", 0.2359, 0.884, 0.7283], ["O", 0.2346, 0.8264, 0.6219], ["Ta", 0.2865, 0.0543, 0.8845], ["Ta", 0.5189, 0.1535, 0.942], ["O", 0.3332, 0.8706, 0.7815], ["O", 0.0598, 0.3204, 0.9197], ["O", 0.142, 0.0586, 0.9056]]}, "definitions": "The barrier for holes is the channel's valence edge less the insulator's, and that for electrons is the insulator's conduction edge less the channel's. By our own rule, the glass's valence edge passes over one filled level for every 20 anions, which in oxides usually puts it 0.2 to 0.7 eV under the highest, and with nitrogen can put it further. Its conduction edge passes over up to as many empty levels that are spread over fewer than ten atoms.", "run_times": ["r²SCAN and HSE06 on the channel's crystal (4 atoms): 11 s on 16 vCPUs (Intel Xeon).", "melt, quench and vibrations of the glass with PET-MAD, 6 runs (95 atoms): 2,157 to 3,503 s each on 4 vCPUs (AMD EPYC).", "r²SCAN relaxation of the glass in the DFT code, 6 runs (95 atoms): 153 to 1,189 s each on 16 vCPUs (AMD EPYC, Intel Xeon).", "levels of the glass in the DFT code, once with HSE06 and twice with dielectric-dependent PBE0, 6 runs (95 atoms): 379 to 467 s each on 16 vCPUs (AMD EPYC, Intel Xeon).", "melt and quench of the insulator on the channel with PET-MAD, 10 runs (278 atoms): 1,157 to 1,548 s each on 16 vCPUs (AMD EPYC).", "r²SCAN relaxation of the stack in the DFT code, 10 runs (368 atoms): 582 to 1,525 s each on 16 vCPUs (Intel Xeon)."]}